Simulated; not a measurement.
{"formula": "Cu", "space_group": "Fm-3m", "property": "the elastic constants, and the bulk, shear and Young's moduli", "method": {"name": "small strains, starting from the crystal as relaxed in optB88-vdW", "program": "VASP 6.6.1", "run_in": "optB88-vdW", "as_run": ["VASP strained the relaxed crystal, in optB88-vdW."], "in_general": "The cell is strained slightly along each independent direction, its atoms are relaxed, and the elastic constants are read from the stresses, in the ground state's own method and magnetic order. The moduli are Hill's means for a dense polycrystal at 0 K. They say how a perfect crystal gives at first, and nothing of when it yields or breaks. Our DFT code, VASP or ABINIT gives the forces and stresses, and our own scripts fit the constants to them. Outside our DFT code they also relax the atoms, and they correct VASP's stress for its cutoff."}, "notes": ["VASP strained the relaxed crystal, in optB88-vdW."], "structure": {"cell": {"a": 3.629}, "sites": [["Cu", "4a", 0, 0, 0]], "relaxed_in": "optB88-vdW", "starting_structure": "a measured one from the Crystallography Open Database"}, "values": {"bulk_modulus_in_GPa": 140, "shear_modulus_in_GPa": 47, "Young's_modulus_in_GPa": 128}, "notes_on_the_results": {"notes": ["Elastic constants in GPa (atoms relaxed under strains of about 2%): C₁₁ = 174, C₁₂ = 122, C₄₄ = 71.6.", "A polycrystal, by Hill's mean: bulk modulus 140 GPa, shear modulus 47.5 GPa, Young's modulus 128 GPa, Poisson's ratio 0.35."]}, "run_times": {"this_calculation": ["The learned potential PET-OMat, finite-difference Hessian to precondition DFT's relaxation, 2 runs (1 atom): 1 s each on 4 vCPUs (AMD EPYC).", "VASP, optB88-vdW relaxation in a fixed cell for the elastic constants, 2 runs (1 atom, 32×32×32 k-mesh, 1 step): 89 s to 1.9 min each on 16 vCPUs.", "Together these used 53 vCPU-minutes."]}}